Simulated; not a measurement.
{"formula": "MnPt2Au", "space_group": "P4/mmm", "property": "optical response and colour of a metal", "method": {"name": "r²SCAN", "program": "dft", "known_error": "In our tests on 21 metals, its reflectance near 633 nm missed the measured one by 4 percentage points in the median, but by 19 to 28 in copper, TiN and AuAl₂, and in an earlier test by 38 in VN."}, "notes": ["The spectrum is that of independent particles, without local fields or spin–orbit coupling. The free electrons' damping isn't calculated, but taken as 0.1 eV. The transitions between bands are smeared by 0.1 eV, and their lifetimes, which would smooth peaks and dips, are left out.", "A reflectance is a flat surface's at normal incidence, and the colour is that of its mirror reflection in daylight. They and ε are means over polarisations. The film is free-standing and has that mean ε, and the sunlight is AM1.5G. The sphere is far smaller than the wavelength, and a value for a range is a mean over photon energy.", "r²SCAN puts the filled d bands of Au too high, so any transitions from them begin too low, in a true metal by some tenths of an eV. These are the figures of the magnetic order that is given, and can change much with that order. The plasma energy and colour can be far off if the moments are false.", "The lowest plasmon is taken as the first energy at which ε₁ rises through zero with an ε₂ under 2, or under 5 if that zero is sharp. The strongest peak of energy loss can lie far higher. Over 8 eV ε₁ often grazes zero, so the plasmon can be many eV wide, and another zero could have counted. Its energy hasn't been tested against measurement.", "The remaining notes are on the crystal's structure and ground state.", "r²SCAN can give a metal moments that are too large, or that the real one lacks, and can choose the wrong order."], "caution": "The crystal's structure or ground state is in some doubt; see the notes after the results.", "values": {"unscreened_plasma_energy_of_free_electrons_eV": 5.57, "least_unscreened_plasma_energy_over_polarisations_eV": 5.28, "polarisation_of_plasmon_and_onset": "none, as they are those of the mean ε", "lowest_plasmon_eV": 21.81, "interband_onset_eV": null, "reflectance_percent": {"450 nm": 63, "550 nm": 63, "633 nm": 60, "650 nm": 59}, "permittivity_at_633_nm": {"ε1": 5.4, "ε2": 33}, "interband_ε2": {"0.5 eV": 33, "0.75 eV": 28, "1 eV": 23, "1.25 eV": 20, "1.5 eV": 21, "2 eV": 33, "3 eV": 15, "5 eV": 6.1}, "colour_CIELAB": {"L*": 83, "a*": -2, "b*": 0, "C*": 2}, "sunlight_absorbed_by_an_opaque_piece_percent": 38, "daylight_through_a_10_nm_film_percent": 13, "width_of_hyperbolic_range_eV": 0.0, "absorption_of_a_small_sphere_in_water_um2_per_um3": {"400 to 700 nm": 12, "700 to 1350 nm": 5.2}, "mean_interband_ε2_from_800_to_2500_nm": 24}, "structure": {"cell": {"a": 3.978, "c": 3.934}, "sites": [["Mn", "1a", 0, 0, 0], ["Pt", "2e", 0, 0.5, 0.5], ["Au", "1c", 0.5, 0.5, 0]], "relaxed_in": "r²SCAN", "starting_structure": "a calculated one from the Alexandria database"}, "ground_state": {"method": "r²SCAN", "program": "dft", "energy_above_hull_meV_per_atom": 38, "magnetic_order": "ferromagnetic", "kind_of_order_is_decided_in_this_method": false}, "notes_on_the_results": {"notes": ["The free electrons' plasma energy is 5.57 eV (5.7 across c and 5.3 along c). The mean ε₁ first rises through zero at 1.26 eV, but with an ε₂ of 22 that is too damped to count as a plasmon. The lowest zero that is sharp, or has little loss, is the plasmon at 21.81 eV.", "Up to 8 eV, the mean ε₂ of the transitions between bands has a local peak of 34 at 2.1 eV. It is already over 1 at 0.3 eV, the lowest energy that is looked at, so no onset is given. A clear window, in which it stays under 1 just above the plasmon, is looked for only where the plasmon lies under 5 eV.", "At 633 nm, depending on the polarisation, it reflects 59% across c and 61% along c, a contrast of 3 points by the unrounded values.", "The absorption of a small sphere of it in water has no strong, clear peak between 0.5 and 5 eV, but rises to 84 μm² per μm³ by 5 eV. The sphere's plasmon needs ε₁ near −3.5 and a small ε₂.", "From 1.13 eV to 1.34 eV, ε₁ is negative for one polarisation and positive for another, and that is the widest of several such stretches. But to count as hyperbolic it has to be larger in size than ε₂ in both, and no such range is 0.05 eV wide. Within that stretch it comes nearest at 1.22 eV, where ε is −4.4 + 23i across c and 3.9 + 19i along c.", "The remaining notes are on the crystal's structure and ground state.", "The magnetic order is undecided, since the lowest states are too close to rank with confidence."]}, "run_times": {"this_property": ["r²SCAN single point with independent-particle optics (4 atoms, 3,528 k-points, 1,764-point k-mesh for the optics, 73 bands, k·p interpolation between the k-points, spin-polarised): 1.8 min on 4 vCPUs (AMD EPYC)."]}}